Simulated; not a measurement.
{"formula": "Ba2Ce(CO3)3F", "space_group": "P2_1/m", "property": "electric field gradients and quadrupole couplings", "method": {"name": "r²SCAN+U (U = 1 eV on Ce)", "program": "dft", "known_error": "In our tests on 74 crystals, none a known magnet or with a U, 83 quadrupole couplings lay typically 10% from the measured ones, but small ones can be far off, and in four salts with nearly degenerate d orbitals Fe's Mössbauer splittings were mostly 1.6 to 3 times too large."}, "notes": ["The gradients are for atoms at rest. Vzz is the tensor's principal value of largest size. A coupling is the size of eQVzz/h, for the isotope's tabulated quadrupole moment Q (Stone, IAEA, INDC(NDS)-0833, 2021). A site's number counts its element's sites in the structure's order.", "Spin–orbit coupling is left out, which can move the gradients at and beside Ce. In our tests it moved some heavy elements' by next to nothing, and Bi's in Bi₂Se₃ by over half.", "The gradients are those of the magnetic state, whose order, uneven filling of the orbitals or slight distortion can give a site a gradient or an asymmetry that the structure's symmetry forbids. Where it makes a site's atoms differ, the largest is given. An NQR line leaves out the hyperfine field of that order, which would split it.", "The remaining notes are on the crystal's structure and ground state.", "In our tests on UO₂, CeO₂ and CeF₃, the gap in r²SCAN+U was about 1 to 3 eV too narrow (against the measured gaps in Chen and Kaltsoyannis, J. Phys. Chem. C 126, 11426, 2022; Lukens et al., Chemical Science, 2023; and Itoh et al., Journal of Luminescence, 2009).", "r²SCAN+U can choose the wrong magnetic order, or give one to a crystal that really has none."], "caution": "Some of these results are doubtful; see the notes after them.", "values": {"sites": {"Ba1": {"Vzz_1e21_V_per_m2": 6.67, "asymmetry": 0.94, "isotope": "137Ba", "quadrupole_coupling_size_MHz": 38.1, "highest_NQR_line_MHz": 21.6}, "Ba2": {"Vzz_1e21_V_per_m2": 6.15, "asymmetry": 0.67, "isotope": "137Ba", "quadrupole_coupling_size_MHz": 35.1, "highest_NQR_line_MHz": 18.8}, "Ce": {"Vzz_1e21_V_per_m2": null}, "C1": {"Vzz_1e21_V_per_m2": 3.06, "asymmetry": 0.12}, "C2": {"Vzz_1e21_V_per_m2": 3.04, "asymmetry": 0.15}, "C3": {"Vzz_1e21_V_per_m2": 3.03, "asymmetry": 0.02}, "O1": {"Vzz_1e21_V_per_m2": 11.9, "asymmetry": 0.84, "Vzz_axis": "towards a neighbouring C", "isotope": "17O", "quadrupole_coupling_size_MHz": 7.34, "highest_NQR_line_MHz": 1.99}, "O2": {"Vzz_1e21_V_per_m2": 10.7, "asymmetry": 0.68, "Vzz_axis": "towards a neighbouring C", "isotope": "17O", "quadrupole_coupling_size_MHz": 6.65, "highest_NQR_line_MHz": 1.85}, "O3": {"Vzz_1e21_V_per_m2": -12.0, "asymmetry": 0.89, "Vzz_axis": "along b", "isotope": "17O", "quadrupole_coupling_size_MHz": 7.44, "highest_NQR_line_MHz": 2.0}, "O4": {"Vzz_1e21_V_per_m2": 10.9, "asymmetry": 0.89, "Vzz_axis": "towards a neighbouring C", "isotope": "17O", "quadrupole_coupling_size_MHz": 6.75, "highest_NQR_line_MHz": 1.82}, "O5": {"Vzz_1e21_V_per_m2": 11.9, "asymmetry": 0.95, "Vzz_axis": "towards a neighbouring C", "isotope": "17O", "quadrupole_coupling_size_MHz": 7.36, "highest_NQR_line_MHz": 1.96}, "O6": {"Vzz_1e21_V_per_m2": 10.9, "asymmetry": 0.89, "Vzz_axis": "towards a neighbouring C", "isotope": "17O", "quadrupole_coupling_size_MHz": 6.74, "highest_NQR_line_MHz": 1.81}, "F": {"Vzz_1e21_V_per_m2": 1.15, "asymmetry": 0.84}}}, "structure": {"cell": {"a": 6.635, "b": 5.103, "c": 13.108, "beta": 102.78}, "sites": [["Ba", "2e", 0.2152, 0.25, 0.4254], ["Ba", "2e", 0.2747, 0.25, 0.0841], ["Ce", "2e", 0.2267, 0.25, 0.7391], ["C", "2e", 0.6679, 0.25, 0.3709], ["C", "2e", 0.7463, 0.25, 0.0729], ["C", "2e", 0.7861, 0.25, 0.7735], ["O", "2e", 0.6103, 0.25, 0.7984], ["O", "2e", 0.8082, 0.25, 0.3159], ["O", "2e", 0.8658, 0.25, 0.0092], ["O", "4f", 0.1206, 0.5336, 0.237], ["O", "4f", 0.3212, 0.5315, 0.8976], ["O", "4f", 0.4017, 0.5302, 0.6049], ["F", "2e", 0.983, 0.25, 0.5718]], "relaxed_in": "r²SCAN+U (U = 1 eV on Ce)", "starting_structure": "a measured one from the Crystallography Open Database"}, "ground_state": {"method": "r²SCAN+U", "program": "dft", "energy_above_hull_meV_per_atom": 0, "magnetic_order": "ferromagnetic", "kind_of_order_is_decided_in_this_method": false}, "notes_on_the_results": {"notes": ["In 10²¹ V/m², Vzz comes out as −5.28 (asymmetry 0.44) at Ce. That isn't given as a value, since the f shell may be partly filled, and this calculation can't be relied on for which of its orbitals are filled.", "By Löwdin's projections, O1's p orbital along the axis of Vzz holds 1.42 electrons, and the two across it 1.72 each on average; O3's p orbital along the axis of Vzz holds 1.80 electrons, and the two across it 1.52 each on average; O5's p orbital along the axis of Vzz holds 1.42 electrons, and the two across it 1.72 each on average. These counts move charge from anions to cations, so they compare only between sites with like neighbours, and to about 0.03 electron. In our tests such counts followed large changes of a gradient, but not always those of about 10%.", "Where the asymmetry is near 1, Vzz's sign and axis say little.", "The remaining notes are on the crystal's structure and ground state.", "The magnetic order is undecided, since the lowest states are too close to rank with confidence.", "The electrons with a U may settle in several states, and this is the lowest that a search found in this cell."]}, "run_times": {"this_property": ["r²SCAN+U single point with electric field gradients (32 atoms, 100 k-points, spin-polarised): 2.0 min on 16 vCPUs (AMD EPYC).", "r²SCAN+U single point (32 atoms, 100 k-points, spin-polarised): 2.4 min on 16 vCPUs (AMD EPYC).", "Together these used 71 vCPU-minutes."]}}